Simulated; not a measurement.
{"formula": "V4Ru5Pd", "space_group": "P4/mmm", "property": "magnetic ordering temperature, exchange couplings and magnons", "method": {"name": "r²SCAN linear response, with a classical Monte Carlo", "program": "The DFT code and UppASD 6.0.2"}, "notes": ["The spins are turned slightly, with all the electrons free to relax, and the energy is mapped on E = −Σ J e·e over pairs of unit vectors, so a positive J favours parallel spins.", "The Curie–Weiss temperature is much rougher than an ordering temperature, and can have the wrong sign where couplings compete.", "A coupling's neighbours are the number of such pairs that an atom of its first site has, on average.", "An element's sites are numbered as they come in the structure."], "caution": "Some of these results are doubtful; see the notes after them.", "structure": {"cell": {"a": 2.989, "c": 15.305}, "sites": [["V", "2g", 0, 0, 0.0993], ["V", "2g", 0, 0, 0.2997], ["Ru", "1c", 0.5, 0.5, 0], ["Ru", "2h", 0.5, 0.5, 0.1946], ["Ru", "2h", 0.5, 0.5, 0.3792], ["Pd", "1b", 0, 0, 0.5]], "relaxed_in": "r²SCAN", "starting_structure": "a calculated one from the Alexandria database"}, "values": {"curie_temperature_K": 109, "mean_field_temperature_K": 163, "curie_weiss_temperature_K": 163, "model_keeps_the_order": true, "magnon_bandwidth_meV": 328, "mean_spins_with_what_they_induce_μB": {"V1": 0.49}, "chief_couplings": [{"pair": "V1–V1", "distance_Å": 2.99, "neighbours": 4, "J_meV": 9.1}, {"pair": "V1–V1", "distance_Å": 3.04, "neighbours": 1, "J_meV": 4.4}, {"pair": "V1–V1", "distance_Å": 4.23, "neighbours": 4, "J_meV": -0.6}, {"pair": "V1–V1", "distance_Å": 4.26, "neighbours": 4, "J_meV": -1.2}, {"pair": "V1–V1", "distance_Å": 5.21, "neighbours": 4, "J_meV": -1.2}, {"pair": "V1–V1", "distance_Å": 7.34, "neighbours": 8, "J_meV": 0.7}, {"pair": "V1–V1", "distance_Å": 8.45, "neighbours": 4, "J_meV": 0.7}, {"pair": "V1–V1", "distance_Å": 12.62, "neighbours": 4, "J_meV": 0.01}]}, "ground_state": {"method": "r²SCAN", "program": "dft", "energy_above_hull_meV_per_atom": 67, "magnetic_order": "ferromagnetic", "kind_of_order_is_decided_in_this_method": false}, "notes_on_the_results": {"notes": ["In this calculation it is a metal. The moment on V2 (0.13 μB) counts as induced, and not as a spin. Induced moments are by Hirshfeld's partitioning.", "All of one atom's couplings add up to: V1 +42.2 meV. The model fades them out between 12 and 24 Å, and each sum is of the faded ones, though the chief couplings are given whole.", "In the model this order is stable against every small turn, so no spiral, canting or other order lies lower.", "In one direction its order has next to no stiffness, since its layers or chains are hardly coupled or since couplings cancel, and a lone layer or chain of such spins never quite orders. So the Monte Carlo's figure is only an estimate: the temperature at which the order spreads across the finite sample that was simulated, or across one of its layers. Whether and where the real crystal orders would depend on its anisotropy and on quantum fluctuations, which are left out. Couplings that oppose this order cancel 33% of those that favour it. The Monte Carlo's figure is sensitive to errors in that share.", "The magnons are from linear spin-wave theory without anisotropy, and the stiffness D of ħω = Dq² is 243 meV Å², the geometric mean of three principal values that run from 18 to 900. That is an exchange stiffness A of 0.70 pJ/m. But the long waves depend too much on distant couplings for that to be given as a value. The higher magnons would be broadened by the electrons' spin flips. The model holds these small moments at a fixed size, so its magnons may be far off.", "The response is on a k-mesh of 648 points, with a smearing of 0.1 eV.", "Moments this small change their size as they turn, which the model leaves out, so the temperatures may be wrong by a factor of two or more.", "A metal's distant couplings converge slowly. In our test on 142 metals of up to 16 atoms, by the force theorem, a k-mesh 1.5 times as fine, with the couplings faded out by 36 Å, changed the mean-field temperature by a median 1%. It changed those stiffnesses and magnon speeds that we would give as values by a median 3%, and one in ten by over 14%, and it reversed the order's stability against small turns in 9 of the metals.", "The remaining notes are on the crystal's structure and ground state.", "The magnetic order is undecided, since the lowest states are too close to rank with confidence. DFT often gives a metal weak moments that the real one lacks, so this one's may not be real."]}, "run_times": {"this_property": ["r²SCAN single point (10 atoms, 100 k-points, spin-polarised, light settings): 8 s on 4 vCPUs (AMD EPYC).", "r²SCAN single point with exchange couplings (10 atoms, 648 k-points, spin-polarised): 9.5 min on 8 vCPUs (Intel Xeon).", "UppASD, classical Heisenberg Monte Carlo temperature scan with the model's ground state and spin waves (2 spins and 865 couplings per cell, supercells of some thousands of spins): 9.3 min on 2 vCPUs (AMD EPYC).", "Together these used 95 vCPU-minutes."]}}